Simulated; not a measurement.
{"formula": "CsBiCo2Cl8", "space_group": "R-3", "property": "magnetic ground state among collinear orders", "method": {"name": "r²SCAN+U+rVV10 (U = 2.3 eV on Co)", "program": "dft", "known_error": "On oxides and halides with a U in our tests, it told rightly whether a magnet has a net moment or is an antiferromagnet in 158 of 184, missed measured ordered moments by 0.3 μB on average, and gave an order to 10 of 11 that really have none. Its competing phases and elements may have used any of our builds. Put on one zero, their energies agreed within 0.13 meV per atom in nine of ten, but about one magnetic run in fifty ended in another state."}, "notes": ["The moments are spins alone, and a site's is that within a sphere whose radius is about 0.4 of its atom's shortest bond.", "A label such as Cl1 counts that element's sites, in the structure's order.", "The values with spin–orbit coupling rest on a further run, with no atom moved and the spins started along c. All the others leave it out.", "In our tests on five chlorides and bromides, the gap in r²SCAN with a U was up to 1.5 eV too narrow.", "With spin–orbit coupling a gap in r²SCAN+U+rVV10 is usually too narrow, so it needn't be nearer the real one than the gap without."], "caution": "Some of these results are doubtful; see the notes after them.", "values": {"magnetic_order": "antiferromagnetic", "kind_of_order_is_decided_in_this_method": true, "net_moment_μB_per_formula_unit": 0.0, "site_moments_μB": {"Co": [2.55, -2.55], "Cl1": [0.07, -0.07], "Cl2": [0.03, -0.03]}, "with_spin_orbit": {"sizes_of_spin_moments_μB": {"Co": 2.55}}, "without_it_on_the_same_k_points": {"sizes_of_spin_moments_μB": {"Co": 2.55}}, "list_of_orders": [{"order": "spins opposed in none of the Co–Co pairs at 5.88 Å and all at 5.96 Å", "energy_meV_per_magnetic_atom": -0.7}, {"order": "the ground state's order (spins opposed in all of the Co–Co pairs at 5.88 Å and all at 5.96 Å)", "energy_meV_per_magnetic_atom": -0.5}, {"order": "spins opposed in 1/3 of the Co–Co pairs at 5.88 Å and 1/3 at 5.96 Å", "energy_meV_per_magnetic_atom": -0.5}, {"order": "spins opposed in 2/3 of the Co–Co pairs at 5.88 Å and 1/3 at 5.96 Å", "energy_meV_per_magnetic_atom": -0.4}, {"order": "parallel spins", "energy_meV_per_magnetic_atom": 0}]}, "structure": {"cell": {"a": 6.436, "c": 27.657}, "sites": [["Cs", "3a", 0, 0, 0], ["Bi", "3b", 0, 0, 0.5], ["Co", "6c", 0, 0, 0.2509], ["Cl", "6c", 0, 0, 0.3306], ["Cl", "18f", -0.0127, 0.3401, 0.4436]], "relaxed_in": "r²SCAN+U+rVV10 (U = 2.3 eV on Co)", "starting_structure": "a calculated one from the Alexandria database"}, "ground_state": {"method": "r²SCAN+U+rVV10", "program": "dft", "energy_above_hull_meV_per_atom": 55}, "notes_on_the_results": {"notes": ["By their coarse meshes of k-points, the list's energies can be several meV off.", "The lowest orders that were compared lie within 1 meV per magnetic atom of each other, so in this method the crystal would order only below about 10 K, if at all, unless other pairs of spins couple more strongly.", "The crystal's relaxation moved far from the starting structure.", "Spins are opposed in all of the Co–Co pairs at 5.88 Å and in all at 5.96 Å. The spins form alternating (001) layers, 4.7 Å apart.", "This is the lowest state found from 14 collinear starts. The list's distances and energies, per Co, are from rougher runs with fewer k-points, on the structure relaxed from parallel spins. With the full k-points, and relaxed only where that promised a gain, this state lies 0.6 meV per Co below parallel spins. Relaxing this order promised next to no gain, so its structure is the one to which the parallel start relaxed. The order that is lowest in the list has no final run to set against this one, so the pattern of the opposed spins is in doubt. The list leaves out further states, from 0.0 up.", "The electrons with a U may settle in several states, and this is the lowest that a search found in this cell."]}}